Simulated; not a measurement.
{"property": "hyperfine couplings of a paramagnetic defect, as ESR and ENDOR would see them", "host": "polar orthorhombic HfO₂", "formula": "HfO2", "defect": "an interstitial O", "symbol": "O_i", "charge": 1, "spin_S": "1/2", "method": "Every coupling is calculated by DFT, and not measured, in the plane-wave PAW program VASP 6.6.1 (a patched build), with the tensors as in Szász, Hornos, Marsman and Gali (Phys. Rev. B 88, 075202). Each is under its method's name: the screened hybrid HSE06; DD-PBE0, an unscreened hybrid with a share of 1/ε∞ = 0.212 of exact exchange (with ε∞ from r²SCAN in our DFT code); the meta-GGA r²SCAN; or the GGA PBEsol. With less exact exchange a trapped carrier tends to spread further. The cell has 144 sites, on r²SCAN's lattice from our DFT code, with the Γ point alone, a cutoff of 400 eV and the PAW files Hf_sv and O. The starting structure and the spin came from an earlier search over sites, shapes and spins, in r²SCAN and HSE06 in our DFT code. HSE06 relaxed it at that spin, aiming at forces under 0.05 eV/Å. Each method was then made self-consistent at that one structure and spin, from HSE06's orbitals. The contact term includes VASP's perturbative term for the core's polarisation at O, which VASP finds with a GGA's potential in every method. It leaves out the frozen core's polarisation at Hf. No quadrupole coupling is given for Hf, as the field gradient there depends too much on the PAW file or on spin–orbit coupling. The calculation is scalar-relativistic, with no spin–orbit coupling, and so has no g shift and no orbital term. It has no vibrations either. Nuclear spins, moments and abundances are from EasySpin's table, after Stone (IAEA INDC(NDS)-0658 and 0650).", "lab_check": "For nuclei other than transition-metal guests' own, the method passed its check against 73 measured couplings of 45 centres: HSE06's median error in a coupling's size was 7%, with 65 within 30%. DD-PBE0's was 7%, r²SCAN's 10% and PBEsol's 19%. HSE06's median error in 16 measured quadrupole couplings' sizes was 8%, and 58 of 71 centres had the point group of their source's model. Signs weren't checked, and many of the measured values were read from abstracts or from others' tables. Another 8 measured centres have no finished calculation.", "known_error": "In tests in HSE06 on a few centres, the largest coupling of the atom with the most spin changed by up to 7% in a cell twice as large (5 centres, in SiC, AlN, Si₃N₄ and HfO₂), by up to 3% with a higher cutoff and finer grids (9 centres), and by under 1% when relaxed further (10). In the first two of those tests, weaker couplings changed by up to 11% and 6%. All of those were at the Γ point. For five more centres in smaller cells of InGaZnO₄, In₂O₃ and ZnO, three of them at a mean-value point, the higher cutoff and finer grids changed none by over 4%. In narrower gaps the spin reaches further, and the errors are larger: for Se⁺ in Si, in PBEsol, 512 sites on a mesh changed the nearest Si's coupling by about 20%, and a weaker one by over a factor of two. Each PAW file was tested on a few small radicals or free ions, against all-electron X2C in PySCF in the same functional, with the coupling's operator by our own code. Each isotope below has VASP's error in a for the worst test with s-like spin, and for the worst with pure p or d spin, whose a comes from polarisation alone, where there was such a test. Those errors are percentages of the all-electron HSE06 value, and a positive one lies on the side away from zero. With p or d spin, much of r²SCAN's and PBEsol's difference from HSE06 in a is this error in the core's treatment, so b and the atoms' spins compare the functionals more fairly. The field gradients weren't tested in that way. Quadrupole couplings of B, Zn, Ga, Ge and In may be somewhat off. Searching 61 defects again, with three times the random moves, found a lower state at 7 of their 183 stable charges (4%).", "definitions": "Couplings are for H = S·A·I, with the state's whole spin S, and include the sign of the isotope's magnetic moment. The isotropic part a is the contact term. The axial part b is half of the dipolar principal value of largest size, so an axial tensor has a + 2b along its axis and a − b across it. At g = 2, 28.0 MHz splits a line by 1 mT. Vzz is the electric field gradient's principal value of largest size, and η is |Vxx − Vyy|/|Vzz|. In the methods other than HSE06, b and Vzz are from the principal values whose axes lie nearest to HSE06's. An atom's spin is the net spin, in electrons, of all the space that is nearer to it than to any other atom, so a vacancy's is shared among its neighbours. The parts by angular momentum are those within its PAW sphere, which misses much of a diffuse orbital and can take in some of a neighbour's. Places are in Å from the defect's middle. They and the axes are in the Cartesian frame of the primitive cell below. A small v is a vacancy.", "notes": ["In the search this charge was never the lowest, at any Fermi level in the gap, so it would be seen only out of equilibrium, as after light or irradiation.", "In the search for starts this host's cell held electrons even around isovalent Zr, so a weakly held electron may be partly the host's own."], "structure_in_HSE06": {"in_words": "One O lies 0.75 Å from a 3-fold site of O, with 1 O at 1.32 Å and 2 Hf at 2.14 to 2.19 Å. Of the host's other atoms, these have drawn together: Hf–O from 3.42 to 2.85 Å. Of the host's other atoms, these have drawn apart: Hf–O from 2.14 to 3.03 Å.", "atoms_as_element_x_y_z_spin": ["O 0.19 0.16 -0.61 0.49", "O -0.19 -0.16 0.61 0.35", "Hf 0.45 -1.34 -2.11 0.00", "Hf 0.85 1.71 0.79 -0.01", "O 1.35 0.40 -2.69 0.00", "O 2.51 0.54 0.01 0.05", "O -0.83 2.48 -0.57 0.01", "O -1.31 -0.22 -2.64 0.04", "O -0.85 -2.39 -0.64 0.00", "O 1.75 -2.14 -0.66 0.00", "O -2.68 0.44 -0.06 0.01"]}, "spin_on_all_atoms_by_element": {"HSE06": {"Hf": -0.01, "O": 1.01}, "DD-PBE0": {"Hf": -0.01, "O": 1.01}, "r²SCAN": {"Hf": -0.01, "O": 1.01}, "PBEsol": {"Hf": 0.0, "O": 1.0}}, "isotopes": {"¹⁷O": {"I": "5/2", "γ/2π_MHz/T": -5.774, "Q_barn": -0.0256, "natural_abundance_percent": 0.038, "tests_on_radicals": {"with s-like spin": {"all_electron_a_in_HSE06_MHz": -275, "VASP's_error_percent": {"HSE06": 3, "r²SCAN": 15, "PBEsol": 6}}, "with pure p spin": {"all_electron_a_in_HSE06_MHz": -58.8, "VASP's_error_percent": {"HSE06": 5, "r²SCAN": 69, "PBEsol": 19}}, "VASP's_error_in_b_in_HSE06_percent": 2}}, "¹⁷⁷Hf": {"I": "7/2", "γ/2π_MHz/T": 1.728, "Q_barn": 3.37, "natural_abundance_percent": 18.6, "tests_on_radicals": {"with pure d spin": "none", "with s-like spin": {"all_electron_a_in_HSE06_MHz": 511, "VASP's_error_percent": {"HSE06": 10, "r²SCAN": 10, "PBEsol": 12}}, "VASP's_error_in_b_in_HSE06_percent": -7}}}, "about_the_shells": "No symmetry was imposed on the runs. The approximate point group has those of the crystal's operations that keep the nearby atoms within 0.07 Å (0.2 Å in a flexible network, if its bonds match), and the main spins and their couplings within 15%, in HSE06 or on a mesh if one was run. Spins and tensors are averaged over it, since the supercell and its k-point often have less symmetry than the defect. Where they split like nuclei by more than that, the group found is too low. A shell is the nuclei of one element that lie about as far from the defect's middle and whose principal values match within about 5% of the largest, by symmetry or by chance. Its values are their mean, and its place, neighbours and axis are those of one of them. Only the defect's own atoms, those with the most spin and the most strongly coupled are given, and none that lies nearly as close to the defect's image in the next cell. The values are for one frozen structure, whose spin can be gathered on fewer atoms than ESR finds. A real centre that hops or tunnels between like distortions shows their average, and one on another of the host's sites may differ.", "approximate_point_group": "C1", "shells": [{"nucleus": "¹⁷O", "count": 1, "role": "the defect's own and the one with the most spin in HSE06", "place_Å": "0.19 0.16 -0.61", "neighbours": "1 O at 1.32 Å and 2 Hf at 2.14 to 2.19 Å", "spin_on_each_atom": {"HSE06": 0.493, "DD-PBE0": 0.482, "r²SCAN": 0.44, "PBEsol": 0.394}, "spin_in_its_sphere_in_HSE06": {"s": 0.008, "p": 0.428}, "isotropic_a_MHz": {"HSE06": -44.3, "DD-PBE0": -39.7, "r²SCAN": -60.8, "PBEsol": -18.5}, "core's_part_of_a_in_HSE06_MHz": 75.3, "axial_b_MHz": {"HSE06": -89.9, "DD-PBE0": -87.9, "r²SCAN": -80.6, "PBEsol": -69.9}, "principal_values_in_HSE06_MHz": [-224, 46.9, 44.2], "axis_of_b_in_HSE06": "0.92 -0.33 0.20", "quadrupole_coupling_eQVzz/h_MHz": {"HSE06": -12.9, "DD-PBE0": -12.9, "r²SCAN": -13.3, "PBEsol": -13.0}, "η_in_HSE06": 0.98}, {"nucleus": "¹⁷O", "count": 1, "role": "the defect's own", "place_Å": "-0.19 -0.16 0.61", "from_the_nearest_atom_with_the_most_spin_Å": 1.32, "neighbours": "1 O at 1.32 Å and 3 Hf at 2.15 to 2.85 Å", "spin_on_each_atom": {"HSE06": 0.353, "DD-PBE0": 0.348, "r²SCAN": 0.314, "PBEsol": 0.291}, "spin_in_its_sphere_in_HSE06": {"s": 0.006, "p": 0.296}, "isotropic_a_MHz": {"HSE06": -31.8, "DD-PBE0": -28.3, "r²SCAN": -41.0, "PBEsol": -12.7}, "core's_part_of_a_in_HSE06_MHz": 52.7, "axial_b_MHz": {"HSE06": -64.9, "DD-PBE0": -63.7, "r²SCAN": -57.4, "PBEsol": -50.8}, "principal_values_in_HSE06_MHz": [-162, 35.2, 31.2], "axis_of_b_in_HSE06": "0.89 -0.42 0.18", "quadrupole_coupling_eQVzz/h_MHz": {"HSE06": -14.5, "DD-PBE0": -14.4, "r²SCAN": -14.6, "PBEsol": -13.9}, "η_in_HSE06": 0.64}, {"nucleus": "¹⁷O", "count": 1, "place_Å": "2.51 0.54 0.01", "from_the_nearest_atom_with_the_most_spin_Å": 2.43, "neighbours": "3 Hf at 2.04 to 2.17 Å", "spin_on_each_atom": {"HSE06": 0.045, "DD-PBE0": 0.049, "r²SCAN": 0.069, "PBEsol": 0.076}, "spin_in_its_sphere_in_HSE06": {"s": 0.001, "p": 0.04}, "isotropic_a_MHz": {"HSE06": -5.59, "DD-PBE0": -5.25, "r²SCAN": -9.19, "PBEsol": -4.22}, "core's_part_of_a_in_HSE06_MHz": 6.62, "axial_b_MHz": {"HSE06": -8.14, "DD-PBE0": -8.68, "r²SCAN": -11.5, "PBEsol": -12.0}, "principal_values_in_HSE06_MHz": [-21.9, 2.73, 2.38], "axis_of_b_in_HSE06": "0.87 0.25 0.43", "quadrupole_coupling_eQVzz/h_MHz": {"HSE06": 1.44, "DD-PBE0": 1.36, "r²SCAN": 1.1, "PBEsol": 1.01}, "η_in_HSE06": 0.76}, {"nucleus": "¹⁷O", "count": 1, "place_Å": "-1.31 -0.22 -2.64", "from_the_nearest_atom_with_the_most_spin_Å": 2.55, "neighbours": "3 Hf at 2.06 to 2.15 Å", "spin_on_each_atom": {"HSE06": 0.035, "DD-PBE0": 0.037, "r²SCAN": 0.046, "PBEsol": 0.051}, "spin_in_its_sphere_in_HSE06": {"s": 0.001, "p": 0.032}, "isotropic_a_MHz": {"HSE06": -8.46, "DD-PBE0": -8.17, "r²SCAN": -10.6, "PBEsol": -7.0}, "core's_part_of_a_in_HSE06_MHz": 5.08, "axial_b_MHz": {"HSE06": -6.27, "DD-PBE0": -6.54, "r²SCAN": -7.89, "PBEsol": -8.13}, "principal_values_in_HSE06_MHz": [-21.0, -2.28, -2.11], "axis_of_b_in_HSE06": "0.59 0.14 0.79", "quadrupole_coupling_eQVzz/h_MHz": {"HSE06": 2.48, "DD-PBE0": 2.45, "r²SCAN": 2.37, "PBEsol": 2.22}, "η_in_HSE06": 0.3}, {"nucleus": "¹⁷O", "count": 1, "place_Å": "1.28 0.55 2.57", "from_the_nearest_atom_with_the_most_spin_Å": 3.38, "neighbours": "3 Hf at 2.06 to 2.16 Å", "spin_on_each_atom": {"HSE06": 0.022, "DD-PBE0": 0.023, "r²SCAN": 0.03, "PBEsol": 0.034}, "spin_in_its_sphere_in_HSE06": {"s": 0.001, "p": 0.019}, "isotropic_a_MHz": {"HSE06": -4.42, "DD-PBE0": -4.3, "r²SCAN": -6.14, "PBEsol": -3.95}, "core's_part_of_a_in_HSE06_MHz": 3.15, "axial_b_MHz": {"HSE06": -3.98, "DD-PBE0": -4.21, "r²SCAN": -5.23, "PBEsol": -5.56}, "principal_values_in_HSE06_MHz": [-12.4, -0.46, -0.42], "axis_of_b_in_HSE06": "0.39 0.40 0.83", "quadrupole_coupling_eQVzz/h_MHz": {"HSE06": 1.84, "DD-PBE0": 1.82, "r²SCAN": 1.76, "PBEsol": 1.68}, "η_in_HSE06": 0.59}, {"nucleus": "¹⁷⁷Hf", "count": 1, "place_Å": "0.85 1.71 0.79", "from_the_nearest_atom_with_the_most_spin_Å": 2.19, "neighbours": "8 O at 2.04 to 2.30 Å", "spin_on_each_atom": {"HSE06": -0.008, "DD-PBE0": -0.007, "r²SCAN": -0.007, "PBEsol": -0.005}, "spin_in_its_sphere_in_HSE06": {"p": -0.001, "d": -0.007}, "isotropic_a_MHz": {"HSE06": -8.83, "DD-PBE0": -8.57, "r²SCAN": -9.41, "PBEsol": -7.85}, "axial_b_MHz": {"HSE06": -0.31, "DD-PBE0": -0.3, "r²SCAN": -0.36, "PBEsol": -0.32}, "principal_values_in_HSE06_MHz": [-9.44, -8.81, -8.24]}, {"nucleus": "¹⁷O", "count": 1, "place_Å": "-0.83 2.48 -0.57", "from_the_nearest_atom_with_the_most_spin_Å": 2.54, "neighbours": "4 Hf at 2.13 to 2.30 Å", "spin_on_each_atom": {"HSE06": 0.014, "DD-PBE0": 0.015, "r²SCAN": 0.018, "PBEsol": 0.02}, "spin_in_its_sphere_in_HSE06": {"s": 0.001, "p": 0.013}, "isotropic_a_MHz": {"HSE06": -3.6, "DD-PBE0": -3.54, "r²SCAN": -4.46, "PBEsol": -3.37}, "core's_part_of_a_in_HSE06_MHz": 2.04, "axial_b_MHz": {"HSE06": -2.81, "DD-PBE0": -2.91, "r²SCAN": -3.48, "PBEsol": -3.54}, "principal_values_in_HSE06_MHz": [-9.22, -0.88, -0.7], "axis_of_b_in_HSE06": "-0.13 0.98 0.17", "quadrupole_coupling_eQVzz/h_MHz": {"HSE06": -1.28, "DD-PBE0": -1.27, "r²SCAN": -1.24, "PBEsol": -1.18}, "η_in_HSE06": 0.55}, {"nucleus": "¹⁷⁷Hf", "count": 1, "place_Å": "-1.90 -1.21 -4.43", "from_the_nearest_atom_with_the_most_spin_Å": 4.56, "neighbours": "7 O at 2.03 to 2.25 Å", "spin_on_each_atom": {"HSE06": 0.002, "DD-PBE0": 0.002, "r²SCAN": 0.002, "PBEsol": 0.003}, "spin_in_its_sphere_in_HSE06": {"d": 0.001}, "isotropic_a_MHz": {"HSE06": 5.01, "DD-PBE0": 5.38, "r²SCAN": 6.86, "PBEsol": 7.69}, "axial_b_MHz": {"HSE06": 0.85, "DD-PBE0": 0.91, "r²SCAN": 1.13, "PBEsol": 1.33}, "principal_values_in_HSE06_MHz": [6.71, 4.18, 4.13], "axis_of_b_in_HSE06": "0.20 0.60 0.78"}], "agreement_between_methods": {"about": "Each is against HSE06. The overlap is 1 − Σ|s − s′|/Σ(|s| + |s′|) over all atoms, and is 1 where their spins are the same. The counts and the mean are over the shells above that have a principal value of 5 MHz or more in HSE06, and the mean is of the changes' sizes, in the principal value whose axis lies nearest to that of HSE06's largest. DD-PBE0 has nearly HSE06's share of exact exchange in this host, so their agreement is little test.", "DD-PBE0": {"overlap_of_the_atoms'_spins": 0.98, "shells_with_the_same_sign_of_a": "8 of 8", "same_strongest_shell": true, "mean_change_in_the_largest_principal_value_percent": 3}, "r²SCAN": {"overlap_of_the_atoms'_spins": 0.91, "shells_with_the_same_sign_of_a": "8 of 8", "same_strongest_shell": true, "mean_change_in_the_largest_principal_value_percent": 22}, "PBEsol": {"overlap_of_the_atoms'_spins": 0.84, "shells_with_the_same_sign_of_a": "8 of 8", "same_strongest_shell": true, "mean_change_in_the_largest_principal_value_percent": 25}}, "host_crystal": {"space_group": "Pca2_1", "primitive_cell_Å": ["0.0000 5.0301 0.0000", "0.0000 0.0000 5.0588", "5.2461 0.0000 0.0000"], "supercell_matrix": [[-2, 1, -1], [1, -2, -1], [-1, -2, 1]], "nearest_image_Å": 12.4}, "run_times": ["a rough start in PBEsol or PBEsol+U, an HSE06 relaxation, and the couplings in HSE06 and then in the three other methods, in VASP (145 atoms): 9,267 s on 16 vCPUs (AMD EPYC)."]}